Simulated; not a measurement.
{"formula": "Cu2O(SO4)", "space_group": "C2/m", "property": "relaxed structure and ground state", "method": {"name": "vdW-DF3-opt2", "program": "VASP 6.6.1", "in_general": "The crystal is relaxed with density functional theory in VASP, a plane-wave PAW code, using vdW-DF3-opt2, a nonlocal van der Waals functional, with spin. DFT starts from a learned potential's guess (PET-MAD or PET-OMat) where that lies near the starting structure, and from the starting structure too where the guess goes far. A few collinear magnetic orders are tried wherever a moment survives, and the relaxation keeps the starting symmetry unless such an order lowers it. All this is at 0 K, for perfectly ordered crystals, without zero-point energy, spin–orbit coupling or a Hubbard U. VASP gives the energies, forces and stresses, and our own optimiser moves the atoms and the cell, with the stress corrected for the finite cutoff."}, "caution": "Some of these results are doubtful; see the notes after them.", "structure": {"cell": {"a": 9.333, "b": 6.349, "c": 7.654, "beta": 122.18}, "sites": [["Cu", "4e", 0.25, 0.25, 0], ["Cu", "4i", 0.0779, 0, 0.2223], ["S", "4i", 0.4081, 0, 0.6847], ["O", "4i", 0.1486, 0, 0.0179], ["O", "4i", 0.305, 0, 0.4561], ["O", "4i", 0.3074, 0, 0.7802], ["O", "8j", 0.0209, 0.3063, 0.7478]], "relaxed_in": "vdW-DF3-opt2", "starting_structure": "a measured one from the Crystallography Open Database", "before_relaxation": {"space_group": "C2/m", "cell": {"a": 9.37, "b": 6.319, "c": 7.639, "beta": 122.34}, "sites": [["Cu", "4e", 0.25, 0.25, 0], ["Cu", "4i", 0.0721, 0, 0.2182], ["S", "4i", 0.3976, 0, 0.6843], ["O", "4i", 0.1514, 0, 0.0217], ["O", "4i", 0.2947, 0, 0.4593], ["O", "4i", 0.2962, 0, 0.7768], ["O", "8j", 0.0084, 0.3094, 0.7502]]}}, "values": {"volume_Å3_per_atom": 12.0, "density_g_per_cm3": 4.14, "formation_energy_eV_per_atom": -1.01, "band_gap_eV": 0.19, "least_direct_gap_eV": 0.34, "magnetic_order": "antiferromagnetic", "net_spin_moment_μB_per_formula_unit": 0.0, "largest_atomic_spin_moment_μB": 0.49}, "measured": ["Measured at an unlisted temperature: a = 9.370 Å, b = 6.319 Å, c = 7.639 Å and β = 122.34° (Effenberger, Monatshefte für Chemie - Chemical Monthly, 1985; COD 9009694). The relaxed volume is 0.5% larger. In the measured cell, the relaxed fractional coordinates put every atom within 0.13 Å of its measured place."], "notes_on_the_results": {"notes": ["Relaxed Cu₂O(SO₄): space group C2/m, 16 atoms in the primitive cell, 12.00 Å³ per atom, 4.14 g/cm³", "Neighbours: Cu1 has 6 O (2 at 1.89, 2 at 2.01 and 2 at 2.57 Å) [CuO₆ octahedron, uneven bonds, angles 79 to 101°]. Cu2 has 5 O at 1.91 to 2.22 Å [distorted CuO₅ trigonal bipyramid]. S has 4 O (1 at 1.47, 1 at 1.48 and 2 at 1.52 Å). O1 has 4 Cu (2 at 1.89, 1 at 1.93 and 1 at 2.00 Å). O2 has 1 S at 1.48 Å and 1 Cu at 1.91 Å (S–O–Cu 144°). O3 has 1 S at 1.47 Å and 2 Cu at 2.57 Å. O4 has 1 S at 1.52 Å and 2 Cu at 2.01 and 2.22 Å. The shortest Cu–Cu distance is 2.90 Å.", "Formation energy: −1.010 eV per atom, from fcc Cu (space group Fm-3m), orthorhombic S₈ (space group Fddd) and O₂ molecules.", "Magnetism: antiferromagnetic, with no net moment. Spins are parallel out to 2.90 Å, and opposed in half of the Cu1–Cu2 pairs at 3.04 Å and in all of the Cu1–Cu1 pairs at 3.17 Å. The moments within atomic spheres, whose radii are about 0.4 of each atom's shortest bond and so grow with it, are Cu1 ±0.40; Cu2 ±0.49; O1 ±0.23; O4 ±0.05 and 0.00 μB.", "This is the lowest state found from 15 collinear starts. On the structure relaxed from parallel spins, rougher runs with fewer k-points give the states these energies in meV per Cu, by the share of pairs that are opposed: none of Cu2–Cu2 at 2.90 Å, half of Cu1–Cu2 at 3.04 Å, none of Cu1–Cu1 at 4.69 Å and all of Cu2–Cu2 at 4.89 Å, −13.5; this order (none of Cu2–Cu2 at 2.90 Å, half of Cu1–Cu2 at 3.04 Å, none of Cu1–Cu1 at 4.69 Å and none of Cu2–Cu2 at 4.89 Å), −13.3; all of Cu2–Cu2 at 2.90 Å, half of Cu1–Cu2 at 3.04 Å, all of Cu1–Cu1 at 4.69 Å and none of Cu2–Cu2 at 4.89 Å, −5.5; none of Cu2–Cu2 at 2.90 Å, all of Cu1–Cu2 at 3.04 Å, none of Cu1–Cu1 at 4.69 Å and none of Cu2–Cu2 at 4.89 Å, 0. With each relaxed and with the full k-points, this state lies 15.8 meV per Cu below the state that parallel spins led to. The order that is lowest in the list has no final run to set against this one, so the pattern of the opposed spins is in doubt. Some spins of a parallel start turned over by themselves, so there is no relaxed parallel state to compare with. The list leaves out further states, from −4.6 up.", "This order shifts atoms by up to 0.03 Å, which is averaged out in the structure above. Before that averaging, Cu2 has 5 O at 1.91 to 2.24 Å.", "Band gap (vdW-DF3-opt2): 0.19 eV, indirect. The least direct gap is 0.34 eV. That is in the zone of the magnetic cell, which is twice as large as the crystal's primitive cell and folds its bands."], "on_the_method": {"caveats": ["The order that is lowest in the list has no final run to set against this one, so the pattern of the opposed spins is in doubt."]}}, "run_times": {"this_calculation": ["VASP, vdW-DF3-opt2 single point, 21 runs: from 44 s (16 atoms, 64 k-points, light settings) to 15 min (16 atoms, 36 k-points, spin-polarised, light settings) on 32 vCPUs, summing to 88 min.", "The learned potential PET-OMat, finite-difference Hessian to precondition DFT's relaxation, 3 runs: from 8 s to 11 s (both of those: 16 atoms) on 4 vCPUs, summing to 30 s.", "VASP, vdW-DF3-opt2 relaxation, 3 runs (spin-polarised): from 11 min (32 atoms, 30 k-points, 3 steps) to 12 min (16 atoms, 120 k-points, 4 steps) on 32 vCPUs, summing to 34 min.", "VASP, vdW-DF3-opt2 single point with band energies (32 atoms, 120 k-points, bands at 176 k-points, spin-polarised): 36 min on 32 vCPUs (AMD EPYC).", "Together these used 84 vCPU-hours."]}}